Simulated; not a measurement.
{"formula": "Sc5Al2", "space_group": "R-3m", "property": "Bader charges", "method": {"name": "r²SCAN, with Bader's analysis of the density", "program": "our DFT code", "known_error": "In our tests on over 100 crystals, our DFT code's and VASP's mean charges of an element differed by 0.01 e in the median, and by about 0.3 e at most, in perchlorates, where our DFT code's match a calculation with all the electrons."}, "notes": ["Sites are numbered by element in the order of the structure's list, and are given only where an element's atoms differ by 0.05 e or more.", "A Bader charge is not an oxidation state: in a salt it's usually smaller, and in an alloy it also counts how the atoms share the space.", "Our own script averages the atoms' charges, and gives any maximum of the density on a bond between two like atoms of a non-metal or metalloid to those atoms.", "Electrons between the atoms, as in an electride, count as an atom's unless the density has a maximum there."], "structure": {"cell": {"a": 4.905, "c": 21.677}, "sites": [["Sc", "3a", 0, 0, 0], ["Sc", "6c", 0, 0, 0.1512], ["Sc", "6c", 0, 0, 0.4215], ["Al", "6c", 0, 0, 0.2825]], "relaxed_in": "r²SCAN", "starting_structure": "a calculated one from the Alexandria database"}, "values": {"mean_charges_e": {"Sc": 0.89, "Al": -2.23}, "charges_of_unlike_sites_e": {"Sc1": 1.27, "Sc2": 0.39, "Sc3": 1.2}, "mean_basin_volumes_Å3": {"Sc": 16.3, "Al": 34.5}}, "ground_state": {"method": "r²SCAN", "program": "our DFT code", "energy_above_hull_meV_per_atom": 62, "magnetic_order": "none"}, "run_times": {"this_property": ["Our DFT code, r²SCAN single point with Bader charges (7 atoms, 700 k-points): 14 s on 4 vCPUs (AMD EPYC)."]}}